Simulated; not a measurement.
{"title": "H₂(g) + CH₃* → H* + CH₄(g), at a surface Ga atom on GaSb(110)", "sort": "exchange with a surface group", "process": "epitaxy on GaSb from the vapour, or its doping, pretreatment or contamination", "equation": "H₂(g) + CH₃* → H* + CH₄(g)", "surface": "GaSb(110): unreconstructed, and the face of cleavage rather than the usual one of growth. It is clean but for the reacting site. The site is two bonded surface atoms (Ga and Sb), of which the first bears CH₃ and the second H. The step takes place at the first of those two atoms. In the equation, * marks a group on the surface.", "molecules": ["hydrogen"], "series": [{"series": "exchange with a surface group, as the crystal changes (reaction: H₂(g) + CH₃* → H* + CH₄(g); face: (110); cover of the other sites: none; other atom's group: H)", "what_changes": "the crystal", "here": "GaSb, at a surface Ga atom"}, {"series": "exchange with a surface group, as the reaction changes (crystal: GaSb; face: (110); cover of the other sites: none; other atom's group: H; at a surface Ga atom)", "what_changes": "the reaction", "here": "H₂(g) + CH₃* → H* + CH₄(g)"}], "method": {"slab": "The slab has 5 atomic layers, and was built at the bulk's r²SCAN+rVV10 lattice constants. Its lowest layer is held, as is the underside's ending of H. The top's reconstruction and cover were chosen, and weren't tested against others. For this record DFT relaxed all but the 24 held atoms of the slab's 77 (Ga₃₀Sb₃₀CH₁₆), in a periodic cell of 12.95 by 12.21 Å at 90° (1.58 nm²) that is 25 Å high.", "dft": "Plane-wave PAW DFT in our DFT code, with a cutoff of 510 eV (around which the plane waves fade out), a 2×2 mesh of k-points shifted from Γ by 0.5 and 0.5 of a step, Gaussian smearing of 0.02 eV and a dipole correction. Each gas is one molecule in a box, at the same cutoff. Structures were converged on r²SCAN+rVV10's own forces, to 0.03 eV/Å unless a doubt says otherwise, by our optimiser, in which a learned potential only chooses the next point. Each energy is then a single point with a search for lower electronic states, magnetic ones included. The values in HSE06-D3(BJ), rev-vdW-DF2, RPBE and ωB97M-V are such single points on r²SCAN+rVV10's structures, and not those methods' own minima or saddles. RPBE has no dispersion term, so can put a state that dispersion binds, as it does a large adsorbed molecule, far too high.", "search": "Paths were searched with the potential PET-MAD (PET-MAD-S 1.6, learned from r²SCAN without spin), with D3(BJ) added. From 2 choices of reacting atoms it relaxed 101 poses with the bonds half made, tried to climb from 7 of them to saddles, and drove the bonds from 10 other starts, and found 13 paths, repeats included. A first search, which drew the gas to the group's own site, gave a higher path. This one drew it to the bare atoms beside that site. 2 of the lowest paths were then tried in DFT. The record gives one that runs downhill from the gas if there is one, and otherwise the lowest, preferring those without side reactions. Each saddle has a negative curvature in DFT, and was followed down on both sides. A lower path, or another reaction altogether, may exist. Any barrier between the gas and the path's start wasn't searched for in DFT.", "zero_point_terms": "They are harmonic, from the vibrations of 14 atoms at and around the reacting bonds, with all the others held. Each is for r²SCAN+rVV10's own states, and needn't suit a method whose value is between others.", "warnings": "The optimiser's points go through the program's interface for dynamics, which can warn of a trajectory's energy whenever the search jumps to an unrelated structure. A real change of electronic state at a given structure shows against its single point, and is then listed as a doubt."}, "known_errors": ["This sort of step hasn't been checked against measurements. Where 17 of our saddles' energies from the gas were set against experiments, mostly for small molecules on silicon and metals, r²SCAN+rVV10 was off by 0.38 eV on average (70% of their mean size), and too low in 16. On the same structures the error was 0.30 eV (55%) in rev-vdW-DF2, 0.28 eV (51%) in RPBE.", "In 94 random steps of this kind, a second search with two to four times the tries found a path more than 0.1 eV lower, or one with no barrier, in 6, where barriers averaged 1.0 eV. Six slower ones hadn't ended, and neither search can find a mechanism that wasn't among its routes.", "On our structures, mostly of non-metals, VASP's single points repeated 133 of r²SCAN+rVV10's barriers to 0.008 eV on average (1% of their mean size), and 159 reaction energies to 0.012 eV (1%). A finer k-mesh moved such values by under 0.01 eV on average (under 1%), and by 0.17 eV at most.", "Energies are electronic ones, extrapolated to no smearing, with no zero-point, thermal or entropy terms and no spin–orbit coupling. They hold for this slab and coverage, and the slab's size wasn't varied for this case."], "reacting_bonds": {"site_and_mechanism": "the molecule's H atom bonds to the surface group's C atom, and the rest of the molecule stays on the surface", "bonds_to_form": ["H79–C74"], "bonds_to_break": ["H78–H79", "Ga8–C74"], "pairs_that_the_search_drew_together": ["H78–Ga9"]}, "outcome": "One saddle was found on the path.", "values": [{"quantity": "barrier", "definition": "The energy of the saddle less that of the path's start.", "eV": {"r²SCAN+rVV10": 1.46, "HSE06-D3(BJ)": 1.53, "rev-vdW-DF2": 1.44, "RPBE": 1.56, "ωB97M-V": 1.83}, "agreement": "The slab's 4 methods with dispersion span 0.39 eV, or 27% of r²SCAN+rVV10's value.", "zero_point_term_to_add_eV": {"r²SCAN+rVV10": 0.01}}, {"quantity": "saddle's energy from the gas", "definition": "The energy of the saddle less that of the reactants apart. It's negative where the saddle lies below the gas's level.", "eV": {"r²SCAN+rVV10": 1.38, "HSE06-D3(BJ)": 1.42, "rev-vdW-DF2": 1.38, "RPBE": 1.62, "ωB97M-V": 1.71}, "agreement": "The slab's 4 methods with dispersion agree on the sign, and span 0.33 eV, or 24% of r²SCAN+rVV10's value. RPBE, without dispersion, has the same sign as r²SCAN+rVV10.", "zero_point_term_to_add_eV": {"r²SCAN+rVV10": 0.05}}, {"quantity": "reverse barrier", "definition": "The energy of the saddle less that of the path's end.", "eV": {"r²SCAN+rVV10": 1.66, "HSE06-D3(BJ)": 1.71, "rev-vdW-DF2": 1.62, "RPBE": 1.79, "ωB97M-V": 1.98}, "agreement": "The slab's 4 methods with dispersion span 0.36 eV, or 22% of r²SCAN+rVV10's value.", "zero_point_term_to_add_eV": {"r²SCAN+rVV10": -0.13}}, {"quantity": "largest rise", "definition": "Each method's own largest rise from one state to a later one, between the reactants and the products, among the states that it calculated. In r²SCAN+rVV10 it's from the path's start to the saddle.", "eV": {"r²SCAN+rVV10": 1.46, "HSE06-D3(BJ)": 1.53, "rev-vdW-DF2": 1.44, "RPBE": 1.62, "ωB97M-V": 1.83}, "agreement": "The slab's 4 methods with dispersion span 0.39 eV, or 27% of r²SCAN+rVV10's value.", "zero_point_term_to_add_eV": {"r²SCAN+rVV10": 0.01}}, {"quantity": "adsorption energy", "definition": "The energy of the path's start less that of the reactants apart. It's negative where the gas binds, before it reacts. Only places near the reacting sites were searched.", "eV": {"r²SCAN+rVV10": -0.08, "HSE06-D3(BJ)": -0.11, "rev-vdW-DF2": -0.06, "RPBE": 0.06, "ωB97M-V": -0.12}, "agreement": "The slab's 4 methods with dispersion agree on the sign, and span 0.06 eV. RPBE, without dispersion, has the opposite sign to r²SCAN+rVV10.", "zero_point_term_to_add_eV": {"r²SCAN+rVV10": 0.04}}, {"quantity": "reaction energy", "definition": "The energy of the products apart less that of the reactants apart. It's negative where the step releases energy. The surface after was relaxed from this path's end, and may not be in its lowest form.", "eV": {"r²SCAN+rVV10": -0.08, "HSE06-D3(BJ)": -0.04, "rev-vdW-DF2": -0.08, "RPBE": -0.28, "ωB97M-V": -0.03}, "agreement": "The slab's 4 methods with dispersion agree on the sign, and span 0.05 eV. RPBE, without dispersion, has the same sign as r²SCAN+rVV10.", "zero_point_term_to_add_eV": {"r²SCAN+rVV10": 0.15}}, {"quantity": "reaction energy to the lowest product found", "definition": "The same equation's energy, to the lowest product of a separate search over sites and conformers, which a learned potential proposed and DFT relaxed. This case's series take this value. In it Ga8 is bonded to H78, Sb5, Sb20 and Sb4; Ga9 is bonded to Sb5, Sb21 and Sb6; H78 is bonded to Ga8.", "eV": {"r²SCAN+rVV10": -0.34, "HSE06-D3(BJ)": -0.32, "rev-vdW-DF2": -0.31, "RPBE": -0.52, "ωB97M-V": -0.34}, "agreement": "The slab's 4 methods with dispersion agree on the sign, and span 0.03 eV, or 9% of r²SCAN+rVV10's value. RPBE, without dispersion, has the same sign as r²SCAN+rVV10."}, {"quantity": "reaction energy before anything leaves", "definition": "The energy of the path's end less that of the reactants apart.", "eV": {"r²SCAN+rVV10": -0.28, "HSE06-D3(BJ)": -0.29, "rev-vdW-DF2": -0.24, "RPBE": -0.16, "ωB97M-V": -0.27}, "agreement": "The slab's 4 methods with dispersion agree on the sign, and span 0.05 eV, or 18% of r²SCAN+rVV10's value. RPBE, without dispersion, has the same sign as r²SCAN+rVV10.", "zero_point_term_to_add_eV": {"r²SCAN+rVV10": 0.18}}, {"quantity": "desorption energy of what leaves", "definition": "The energy of the products apart less that of the path's end. It includes the surface's relaxation afterwards, and no barrier to it was searched for.", "eV": {"r²SCAN+rVV10": 0.2, "HSE06-D3(BJ)": 0.25, "rev-vdW-DF2": 0.16, "RPBE": -0.12, "ωB97M-V": 0.24}, "agreement": "The slab's 4 methods with dispersion agree on the sign, and span 0.09 eV, or 45% of r²SCAN+rVV10's value. RPBE, without dispersion, has the opposite sign to r²SCAN+rVV10.", "zero_point_term_to_add_eV": {"r²SCAN+rVV10": -0.04}}], "rate_constants": {"about": "log₁₀ of rates in s⁻¹ over one saddle at one site, by harmonic transition-state theory. Each takes its method's energies, and r²SCAN+rVV10's quantum vibrations of the atoms that the zero-point terms cover, with those under 50 cm⁻¹ raised to that. The spread is that of the methods with dispersion. It isn't the whole error, since tunnelling, other paths, anharmonic motion and the other atoms' entropy are left out. None is given where a barrier is too low for the theory, or from a molecule that the method binds by under 3kT. They haven't been checked against measurements, and aren't rates of growth or etching.", "tables": [{"of": "From the gas over the saddle. It's for a free site and an ideal gas at 1 Torr, and holds while adsorbed molecules mostly desorb again. None is given where they would mostly fill the site.", "rates": [{"celsius": 400, "log10_per_second": {"r²SCAN+rVV10": -7.0, "HSE06-D3(BJ)": -7.3, "rev-vdW-DF2": -7.0, "RPBE": -8.8, "ωB97M-V": -9.4}, "spread_in_decades": 2.4}, {"celsius": 550, "log10_per_second": {"r²SCAN+rVV10": -5.1, "HSE06-D3(BJ)": -5.3, "rev-vdW-DF2": -5.1, "RPBE": -6.6, "ωB97M-V": -7.1}, "spread_in_decades": 2.0}, {"celsius": 700, "log10_per_second": {"r²SCAN+rVV10": -3.8, "HSE06-D3(BJ)": -4.0, "rev-vdW-DF2": -3.8, "RPBE": -5.0, "ωB97M-V": -5.5}, "spread_in_decades": 1.7}]}, {"of": "Backwards from the path's end over the saddle. The molecule can desorb instead, so this doesn't rank gases by how readily they react.", "rates": [{"celsius": 400, "log10_per_second": {"r²SCAN+rVV10": null, "HSE06-D3(BJ)": -0.8, "rev-vdW-DF2": null, "RPBE": null, "ωB97M-V": -2.9}}]}]}, "states": {"about": "All of these are r²SCAN+rVV10's, unless a key names another method. An atom's number is its place in the cell, and a bonded neighbour is any atom within about 1.3 times the sum of the covalent radii, which at a saddle can be a mere contact. Energies count from the surface before the step, with any arriving gas far away. An imaginary wavenumber is from DFT's curvature along a direction that the optimiser's model gave, so its size is a lower limit. Stiff vibrations are the harmonic ones above 1300 cm⁻¹, of the atoms around the reacting bonds alone. A slab's gap and edges are those of the whole thin slab at its k-points, surface states and underside included, so they aren't the material's own. Those points omit Γ, so they can overstate even the slab's gap, and serve only to compare states. Where a molecule has no bound empty level, its LUMO is a state of its box. The dipole is the whole cell's, and is positive where its positive end is on top.", "in_order": [{"state": "the surface before the step", "is": "a minimum", "lengths_Å": {"Ga8–C74": 1.97}, "stiff_vibrations_per_cm": [1443, 1445, 1922, 3019, 3110, 3116], "bonded_neighbours_Å": {"Ga8": "C74 1.97, Sb5 2.65, Sb20 2.67, Sb4 2.75", "Ga9": "Sb5 2.60, Sb21 2.63, Sb6 2.63", "C74": "H75 1.09, H77 1.09, H76 1.09, Ga8 1.97"}, "bader_charges_e": {"Ga8": 0.69, "Ga9": 0.34, "C74": -0.39}, "gap_eV": {"r²SCAN+rVV10": 1.37, "HSE06-D3(BJ)": 1.73}, "band_edges_from_the_vacuum_eV": {"r²SCAN+rVV10": {"highest_filled": -4.99, "lowest_empty": -3.62}, "HSE06-D3(BJ)": {"highest_filled": -5.14, "lowest_empty": -3.41}}, "dipole_e_Å": 0.08}, {"state": "the arriving gas", "is": "a molecule of H₂", "lengths_Å": {"H78–H79": 0.74}, "stiff_vibrations_per_cm": [4431], "bonded_neighbours_Å": {"H78": "H79 0.74", "H79": "H78 0.74"}, "bader_charges_e": {"H78": 0.0, "H79": 0.0}, "homo_lumo_gap_eV": {"r²SCAN+rVV10": 10.91, "HSE06-D3(BJ)": 11.48}}, {"state": "the path's start", "is": "a minimum", "energy_eV": -0.08, "lengths_Å": {"H79–C74": 3.96, "H78–H79": 0.75, "Ga8–C74": 1.97, "H78–Ga9": 2.95}, "stiff_vibrations_per_cm": [1442, 1444, 1922, 3020, 3109, 3114, 4333], "bonded_neighbours_Å": {"Ga8": "C74 1.97, Sb5 2.65, Sb20 2.67, Sb4 2.75", "Ga9": "Sb5 2.61, Sb21 2.63, Sb6 2.63", "C74": "H75 1.09, H76 1.09, H77 1.09, Ga8 1.97", "H78": "H79 0.75", "H79": "H78 0.75"}, "bader_charges_e": {"Ga8": 0.69, "Ga9": 0.36, "C74": -0.39, "H78": 0.01, "H79": -0.02, "sum over the atoms from the gas": -0.01}, "gap_eV": {"r²SCAN+rVV10": 1.38, "HSE06-D3(BJ)": 1.74}, "dipole_e_Å": 0.11}, {"state": "the saddle", "is": "a saddle", "energy_eV": 1.38, "lengths_Å": {"H79–C74": 1.46, "H78–H79": 1.0, "Ga8–C74": 2.19, "H78–Ga9": 1.8}, "angles_deg": {"H78–H79–C74": 163, "Ga8–C74–H79": 76}, "imaginary_wavenumber_per_cm": 1150, "stiff_vibrations_per_cm": [1345, 1435, 1457, 1485, 1921, 2912, 3035, 3123], "bonded_neighbours_Å": {"Ga8": "C74 2.19, Sb5 2.59, Sb20 2.66, Sb4 2.81", "Ga9": "H78 1.80, Sb5 2.63, Sb21 2.66, Sb6 2.71", "C74": "H76 1.09, H77 1.09, H75 1.11, Ga8 2.19", "H78": "H79 1.00, Ga9 1.80", "H79": "H78 1.00"}, "bader_charges_e": {"Ga8": 0.59, "Ga9": 0.46, "C74": -0.44, "H78": -0.34, "H79": 0.23}, "gap_eV": {"r²SCAN+rVV10": 1.4, "HSE06-D3(BJ)": 1.76}, "dipole_e_Å": 0.2}, {"state": "the path's end", "is": "a minimum", "energy_eV": -0.28, "lengths_Å": {"H79–C74": 1.09, "H78–H79": 2.91, "Ga8–C74": 3.24, "H78–Ga9": 1.56}, "bonded_neighbours_Å": {"Ga8": "Sb5 2.56, Sb20 2.61, Sb4 2.67", "Ga9": "H78 1.56, Sb21 2.66, Sb5 2.68, Sb6 2.69", "C74": "H76 1.09, H79 1.09, H77 1.09, H75 1.09", "H78": "Ga9 1.56", "H79": "C74 1.09"}, "bader_charges_e": {"Ga8": 0.39, "Ga9": 0.56, "C74": -0.02, "H78": -0.37, "H79": 0.01}, "gap_eV": {"r²SCAN+rVV10": 1.41, "HSE06-D3(BJ)": 1.76}, "dipole_e_Å": 0.08}, {"state": "the surface after the step", "is": "a minimum", "lengths_Å": {"H78–Ga9": 1.56}, "stiff_vibrations_per_cm": [1897, 1938], "bonded_neighbours_Å": {"Ga8": "Sb5 2.56, Sb20 2.60, Sb4 2.67", "Ga9": "H78 1.56, Sb21 2.66, Sb6 2.68, Sb5 2.69", "H78": "Ga9 1.56"}, "bader_charges_e": {"Ga8": 0.36, "Ga9": 0.56, "H78": -0.37}, "gap_eV": {"r²SCAN+rVV10": 1.39, "HSE06-D3(BJ)": 1.74}, "band_edges_from_the_vacuum_eV": {"r²SCAN+rVV10": {"highest_filled": -5.1, "lowest_empty": -3.71}, "HSE06-D3(BJ)": {"highest_filled": -5.24, "lowest_empty": -3.5}}, "dipole_e_Å": 0.01}, {"state": "the leaving gas", "is": "a molecule of CH₄", "lengths_Å": {"H79–C74": 1.09}, "bonded_neighbours_Å": {"C74": "H77 1.09, H79 1.09, H75 1.09, H76 1.09", "H79": "C74 1.09"}, "bader_charges_e": {"C74": 0.02, "H79": 0.0}, "homo_lumo_gap_eV": {"r²SCAN+rVV10": 9.74, "HSE06-D3(BJ)": 10.18}}]}, "structures": {"about": "Positions in Å of the reacting groups and the atoms that hold them, with the vacuum along +z. The slab is periodic in its plane, so two bonded atoms may be printed a cell apart. The minima and saddles are r²SCAN+rVV10's.", "the path's start": "Sb4 2.22 4.61 15.88; Sb5 6.47 4.23 16.30; Sb6 10.75 4.24 16.32; Ga8 4.55 6.05 16.16; Ga9 8.59 5.56 15.59; Sb20 4.34 7.49 13.92; Sb21 8.62 7.55 13.87; C74 4.38 7.12 17.81; H75 3.56 7.83 17.75; H76 4.22 6.45 18.66; H77 5.31 7.67 17.98; H78 8.61 7.59 17.73; H79 8.34 6.94 17.99", "the saddle": "Sb4 2.26 4.70 15.94; Sb5 6.51 3.92 16.20; Sb6 10.64 4.36 16.42; Ga8 4.82 5.87 15.93; Ga9 8.38 5.74 15.86; Sb20 4.39 7.52 13.89; Sb21 8.59 7.50 13.88; C74 5.19 7.07 17.72; H75 4.08 7.08 17.65; H76 5.43 6.52 18.63; H77 5.43 8.13 17.81; H78 7.50 6.83 17.00; H79 6.51 6.88 17.13", "the path's end": "Sb4 2.15 4.61 15.84; Sb5 6.56 4.21 16.34; Sb6 10.68 4.24 16.35; Ga8 4.59 5.66 15.57; Ga9 8.61 5.93 16.12; Sb20 4.36 7.59 13.83; Sb21 8.63 7.45 13.93; C74 4.76 7.32 18.35; H75 4.05 7.56 17.55; H76 4.56 6.33 18.75; H77 4.63 8.07 19.13; H78 8.59 6.92 17.33; H79 5.78 7.37 17.97"}, "run_times": ["relaxations with the learned potential PET-MAD and D3(BJ) (77 atoms): 32 s on 8 vCPUs (AMD EPYC).", "search for the step's paths with the learned potential PET-MAD and D3(BJ), 2 runs (79 atoms): 1,415 to 1,569 s each on 16 vCPUs (AMD EPYC).", "r²SCAN+rVV10 relaxation in our DFT code, with the learned potential PET-MAD choosing the steps, 10 runs (74 to 79 atoms): 60 to 181 s each on 16 vCPUs (AMD EPYC, Intel Xeon).", "r²SCAN+rVV10 single point in our DFT code, with a search for lower electronic states, 16 runs (74 to 79 atoms): 103 to 461 s each on 16 vCPUs (AMD EPYC, AMD EPYC 9755, Intel Xeon, Intel Xeon 6975P-C).", "r²SCAN+rVV10 relaxation of a molecule in our DFT code, with the learned potential PET-MAD choosing the steps, 3 runs (2 to 5 atoms): 15 to 30 s each on 8 vCPUs (AMD EPYC, Intel Xeon).", "r²SCAN+rVV10 single point of a molecule in our DFT code, with a search for lower electronic states, 3 runs (2 to 5 atoms): 18 to 27 s each on 8 vCPUs (AMD EPYC, AMD EPYC 9755, Intel Xeon).", "r²SCAN+rVV10 search for saddles and their ends in our DFT code, with the learned potential PET-MAD choosing the steps, 2 runs (79 atoms): 1,843 to 2,841 s each on 16 vCPUs (Intel Xeon).", "rev-vdW-DF2 single point of a molecule in our DFT code, with a search for lower electronic states, 3 runs (2 to 5 atoms): 9 to 12 s each on 8 vCPUs (AMD EPYC).", "RPBE single point of a molecule in our DFT code, with a search for lower electronic states, 3 runs (2 to 5 atoms): 6 to 16 s each on 8 vCPUs (AMD EPYC, Intel Xeon).", "HSE06-D3(BJ) single point of a molecule in our DFT code, with a search for lower electronic states, 3 runs (2 to 5 atoms): 9 to 26 s each on 8 vCPUs (AMD EPYC, Intel Xeon).", "ωB97M-V single point of a molecule in our DFT code, with a search for lower electronic states, 3 runs (2 to 5 atoms): 22 to 64 s each on 8 vCPUs (AMD EPYC, Intel Xeon).", "rev-vdW-DF2 single point in our DFT code, with a search for lower electronic states, 2 runs (74 to 77 atoms): 69 to 177 s each on 16 vCPUs (AMD EPYC, AMD EPYC 9755).", "RPBE single point in our DFT code, with a search for lower electronic states, 2 runs (74 to 77 atoms): 61 to 215 s each on 16 vCPUs (AMD EPYC, Intel Xeon).", "HSE06-D3(BJ) single point in our DFT code, with a search for lower electronic states, 2 runs (74 to 77 atoms): 24 to 27 s each on one H100.", "ωB97M-V single point in our DFT code, with a search for lower electronic states, 2 runs (74 to 77 atoms): 70 to 72 s each on one H100.", "rev-vdW-DF2 single points on 4 structures in our DFT code, with a search for lower electronic states, 2 runs (79 atoms): 473 to 1,088 s each on 16 vCPUs (AMD EPYC, Intel Xeon).", "RPBE single points on 4 structures in our DFT code, with a search for lower electronic states, 2 runs (79 atoms): 556 to 1,071 s each on 16 vCPUs (Intel Xeon).", "HSE06-D3(BJ) single points on 4 structures in our DFT code, with a search for lower electronic states (79 atoms): 92 s on one H100.", "ωB97M-V single points on 4 structures in our DFT code, with a search for lower electronic states, 2 runs (79 atoms): 282 to 300 s each on one H100.", "r²SCAN+rVV10 force constants by finite differences in our DFT code, 10 runs (74 to 79 atoms): 1,110 to 2,697 s each on 16 vCPUs (AMD EPYC, Intel Xeon).", "r²SCAN+rVV10 force constants by finite differences in our DFT code, 3 runs (2 to 5 atoms): 22 to 107 s each on 8 vCPUs (AMD EPYC, AMD EPYC 9755, Intel Xeon).", "HSE06-D3(BJ) single points on 4 structures in our DFT code, with a search for lower electronic states (79 atoms): 3,351 s on 16 vCPUs (AMD EPYC).", "a run of our DFT code that needed more memory (79 atoms): 4,536 s on 16 vCPUs (AMD EPYC).", "search for the lowest product with the learned potential PET-MAD and D3(BJ) (79 atoms): 157 s on 16 vCPUs (Intel Xeon)."]}